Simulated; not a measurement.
{"formula": "C8H12N2O5", "space_group": "P-1", "property": "Bader charges", "method": {"name": "r²SCAN+rVV10, with Bader's analysis of the density", "program": "our DFT code", "known_error": "In our tests on over 100 crystals, our DFT code's and VASP's mean charges of an element differed by 0.01 e in the median, and by about 0.3 e at most, in perchlorates, where our DFT code's match a calculation with all the electrons."}, "notes": ["Sites are numbered by element in the order of the structure's list, and are given only where an element's atoms differ by 0.05 e or more.", "A Bader charge is not an oxidation state: in a salt it's usually smaller, and in an alloy it also counts how the atoms share the space.", "Our own script averages the atoms' charges, and gives any maximum of the density on a bond between two like atoms of a non-metal or metalloid to those atoms.", "The remaining notes are on the crystal's structure and ground state.", "In a crystal of molecules, the gap in r²SCAN+rVV10 was typically 35 to 45% narrower than by G₀W₀ in our tests."], "structure": {"cell": {"a": 7.39, "b": 8.146, "c": 8.993, "alpha": 73.06, "beta": 67.17, "gamma": 71.1}, "sites": [["C", "2i", 0.0237, 0.3992, 0.2223], ["C", "2i", 0.1132, 0.7117, 0.7685], ["C", "2i", 0.1897, 0.1076, 0.0569], ["C", "2i", 0.2225, 0.1687, 0.6489], ["C", "2i", 0.2315, 0.1691, 0.3843], ["C", "2i", 0.234, 0.2831, 0.2163], ["C", "2i", 0.3075, 0.5953, 0.7975], ["C", "2i", 0.4064, 0.6338, 0.2935], ["H", "2i", 0.0413, 0.537, 0.6714], ["H", "2i", 0.0385, 0.5028, 0.1122], ["H", "2i", 0.0739, 0.1413, 0.7168], ["H", "2i", 0.0991, 0.8736, 0.9227], ["H", "2i", 0.1558, 0.7926, 0.6445], ["H", "2i", 0.2518, 0.2549, 0.7043], ["H", "2i", 0.2851, 0.5698, 0.3765], ["H", "2i", 0.3384, 0.0454, 0.6441], ["H", "2i", 0.336, 0.3688, 0.1829], ["H", "2i", 0.3924, 0.7535, 0.3315], ["H", "2i", 0.4063, 0.6619, 0.1676], ["H", "2i", 0.4594, 0.1108, 0.0655], ["O", "2i", 0.2291, 0.2637, 0.4845], ["O", "2i", 0.2319, 0.0139, 0.4233], ["O", "2i", 0.2639, 0.9914, 0.9704], ["O", "2i", 0.3659, 0.6046, 0.9023], ["O", "2i", 0.4034, 0.4839, 0.6928], ["N", "2i", 0.0124, 0.8232, 0.8908], ["N", "2i", 0.3094, 0.175, 0.0935]], "relaxed_in": "r²SCAN+rVV10", "starting_structure": "a measured one from the Crystallography Open Database"}, "values": {"mean_charges_e": {"C": 0.86, "H": 0.15, "O": -1.21, "N": -1.3}, "charges_of_unlike_sites_e": {"C1": 0.02, "C2": 0.38, "C3": 2.0, "C4": 0.41, "C5": 1.63, "C6": 0.4, "C7": 1.66, "C8": 0.37, "H1": 0.05, "H2": 0.04, "H3": 0.06, "H4": 0.5, "H5": 0.1, "H6": 0.08, "H7": 0.05, "H8": 0.06, "H9": 0.13, "H10": 0.09, "H11": 0.1, "H12": 0.5, "O1": -1.16, "O2": -1.23, "O3": -1.28, "O4": -1.22, "O5": -1.15}, "mean_basin_volumes_Å3": {"C": 6.8, "H": 5.5, "O": 16.2, "N": 13.2}}, "ground_state": {"method": "r²SCAN+rVV10", "program": "our DFT code", "energy_above_hull_meV_per_atom": 188, "magnetic_order": "none"}, "notes_on_the_results": {"notes": ["The remaining notes are on the crystal's structure and ground state.", "Its volume ends 6% smaller than in the measured structure from which it began. The calculation leaves out thermal and zero-point expansion."]}, "run_times": {"this_property": ["Our DFT code, r²SCAN+rVV10 single point with Bader charges (54 atoms, 80 k-points): 31 s on 16 vCPUs (AMD EPYC)."]}}